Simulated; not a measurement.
{"formula": "BiNbO4", "space_group": "Pnna", "property": "spin–orbit splittings at the band edges", "method": {"name": "r²SCAN with spin–orbit coupling", "program": "dft", "known_error": "In our tests on 11 semiconductors with no atom heavier than tellurium, r²SCAN's split-off energies were typically 5% under the measured ones (in Carrier and Wei, arXiv:cond-mat/0403409), while its gaps are usually too narrow, and its spin splittings have had only one test against measurement (Sakano et al., arXiv:1205.3005)."}, "notes": ["The bands, and so the gap, were made self-consistent with spin–orbit coupling, with no atom moved.", "The crystal has an inversion, which with time reversal keeps every level twofold, so no band's spins are split.", "Coordinates of k are in the reciprocal axes of the conventional cell.", "The remaining notes are on the crystal's structure and ground state.", "With spin–orbit coupling a gap in r²SCAN is usually too narrow, so it needn't be nearer the real one than the gap without."], "values": {"r²SCAN_gap_without_the_coupling_eV": 3.47, "r²SCAN_gap_with_the_coupling_eV": 3.25, "valence_top_at": "Γ", "conduction_bottom_at": "zone-boundary point k = (0, 0.5, 0.5)", "valence_spin_splitting_meV": 0, "valence_spin_splitting_coefficient_α_eV_Å": 0, "conduction_spin_splitting_meV": 0, "conduction_spin_splitting_coefficient_α_eV_Å": 0}, "measured": ["Measured: band gap 3.08 eV (powder, diffuse reflectance)."], "structure": {"cell": {"a": 5.709, "b": 11.725, "c": 5.017}, "sites": [["Bi", "4c", 0.25, 0, 0.2183], ["Nb", "4d", 0.6514, 0.25, 0.25], ["O", "8e", 0.0826, 0.0985, 0.914], ["O", "8e", 0.1426, 0.6943, 0.0041]], "relaxed_in": "r²SCAN", "starting_structure": "a measured one from the Crystallography Open Database"}, "ground_state": {"method": "r²SCAN", "program": "dft", "energy_above_hull_meV_per_atom": 0, "magnetic_order": "none"}, "notes_on_the_results": {"notes": ["Without the coupling, neither edge is a threefold level that lies clear of the other bands, so no split-off energy is given.", "The remaining notes are on the crystal's structure and ground state.", "Without spin–orbit coupling, a wide gap in r²SCAN of an oxide of Bi is typically within about 10% of the measured edge of absorption."]}, "run_times": {"this_property": ["r²SCAN+SOC single point with band energies (24 atoms, 24 k-points, with a search for the band edges): 12 min on 16 vCPUs (AMD EPYC)."]}}